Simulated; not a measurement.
{"material": "amorphous Si₅₃Al₄₇ oxide", "family": "silicate glasses and oxynitrides", "design": {"base": "Si", "second": "Al", "second_percent": 47, "third": null, "third_percent": 0, "fourth": null, "fourth_percent": 0, "nitrogen": 0}, "nominal_atomic_percent": {"Al": 17.0, "O": 63.83, "Si": 19.17}, "method": "The learned potential PET-MAD-S 1.6 cooled 6 melts of about 100 atoms (starting temperature 3700 to 4500 K) at 81 to 99 K/ps, with its pressure corrected to DFT's, to 45% of their starting temperature, and then to 300 K in a few ps. r²SCAN+rVV10 then relaxed each glass's atoms and volume at 0 K. Springs kept the hot anions from pairing. So fast a quench leaves more disorder than a real glass has, and the composition may really crystallise or unmix. VASP then calculated the cells in r²SCAN+rVV10 at one k-point, without spin. A cell counts as relaxed if no force is over 0.15 eV/Å. A learned potential proposes how the ions follow a strain or a field, and directions in which it slides are pinned. That can leave one cell's modulus a fifth too high. The moduli are Voigt's averages, an upper bound. Neighbours are counted within 1.32 times the cation's usual distance to its three nearest anions, and their means are over the cations. The mean bond length averages each kind of bond's median. The formation energy is from the elements' crystals and molecules, whose runs had their own cutoff and k-meshes, with no correction. The electrons' responses are plain r²SCAN's. The spectrum is of independent electrons on a finer mesh, with the empty bands raised by HSE06's shift. Tauc's line is fitted where α is 30,000 to 200,000 per cm, and no gap is given where it ends well below the cells' lowest transitions. The index is at 633 nm, from ε∞ in a finite field, with that spectrum's dispersion.", "check_against_measurements": {"summary": "Against measurements on dense films and bulk glasses of oxides and oxynitrides, this method's mean error, and its root-mean-square error in a change, were: density 1% low and 5% (45 cases); Young's modulus 18% low and 21% (29 cases); index 1% high and 3% (34 cases); dielectric constant κ 3% low and 37% (76 cases); Tauc gap 13% low and 23% (31 cases, and 1 with no value). Over amorphous materials of all sorts, they were 1% high and 2% for 50 bond lengths, and 1% high and 13% for 53 coordination numbers. No formation energy or thermal conductivity was compared.", "properties": {"density": {"bar": "met", "least_change_taken_as_resolved": "12%"}, "Young's modulus": {"bar": "missed, with an error in a change of 21% (23% among films), against a bar of 11% and 64% for predicting no change", "least_change_taken_as_resolved": "26%"}, "refractive index": {"bar": "missed, with an error in a change of 4.1% among films, against a bar of 3.5% and 19% for predicting no change", "least_change_taken_as_resolved": "7%"}, "dielectric constant κ": {"bar": "missed, with an error in a change of 37% (45% among films), against a bar of 15% and 90% for predicting no change", "least_change_taken_as_resolved": "57%"}, "Tauc gap": {"bar": "missed, with an error in a change of 23%, against a bar of 9% and 39% for predicting no change", "least_change_taken_as_resolved": "26%"}, "mean bond length": {"bar": "missed, with an error in a change of 2.7% among films, against a bar of 2% and 22% for predicting no change", "least_change_taken_as_resolved": "4%"}, "mean coordination number": {"bar": "missed, with an error in a change of 13% (15% among films), against a bar of 10% and 69% for predicting no change", "least_change_taken_as_resolved": "17%"}}}, "density_g_per_cm3": {"mean": 2.539, "standard_error": 0.038, "cells": 6}, "youngs_modulus_gpa": {"mean": 82.763, "standard_error": 3.585, "cells": 6}, "refractive_index": {"mean": 1.538, "standard_error": 0.01, "cells": 4}, "static_dielectric_constant": {"mean": 5.474, "standard_error": 0.259, "cells": 4}, "tauc_gap_ev": {"mean": 6.27, "standard_error": 0.067, "cells": 4}, "mean_coordination": {"mean": 4.162, "standard_error": 0.025, "cells": 6}, "mean_bond_length_angstrom": {"mean": 1.703, "standard_error": 0.003, "cells": 6}, "formation_energy_ev_per_atom": {"mean": -3.027, "standard_error": 0.003, "cells": 6}, "reuss_lower_bound_on_youngs_modulus_gpa": 65.131, "neighbours": {"Al": {"O": {"number": 4.304, "median_distance_angstrom": 1.79}}, "O": {"Al": {"number": 1.152, "median_distance_angstrom": 1.79}, "Si": {"number": 1.207, "median_distance_angstrom": 1.62}}, "Si": {"O": {"number": 4.035, "median_distance_angstrom": 1.62}}}, "spectrum": {"note": "Near and below the gap it includes the defect states that so fast a quench leaves.", "photon_energy_ev": [5.3, 5.8, 6.3, 6.8, 7.3, 7.8, 8.3, 8.8, 9.3], "epsilon_2": [0.0, 0.004, 0.014, 0.056, 0.14, 0.275, 0.425, 0.628, 0.816]}, "notes_on_the_results": {"remarks": ["HSE06's highest filled and lowest empty levels at Γ, which may be a defect's, lie 5.91, 5.57, 5.81, 5.59 eV apart in the cells. It puts the six levels on each side of the gap 1.14 eV further apart, on average, than r²SCAN does.", "Tauc's line is fitted to the cells' mean r²SCAN spectrum of independent electrons, raised by that much, where α is 30,000 to 200,000 cm⁻¹. α first reaches 10,000 cm⁻¹ at 6.75 eV and 100,000 cm⁻¹ at 8.30 eV.", "The cells' own indices are 1.556, 1.512, 1.536, 1.547, and those cells' mean density is 2.516 g/cm³."]}, "run_times": ["melt and quench on the learned potential PET-MAD-S 1.6, 6 runs (97 to 102 atoms): 3,425 to 6,563 s each on 4 vCPUs (AMD EPYC, Intel Xeon).", "r²SCAN+rVV10 relaxation in VASP, 6 runs (97 to 102 atoms): 187 to 408 s each on 16 vCPUs (AMD EPYC, Intel Xeon).", "r²SCAN response to a field in VASP, 4 runs (97 to 102 atoms): 554 to 1,628 s each on 16 vCPUs (AMD EPYC, Intel Xeon).", "r²SCAN+rVV10 force constants in VASP, 4 runs (97 to 102 atoms): 451 to 645 s each on 16 vCPUs (AMD EPYC, Intel Xeon).", "r²SCAN+rVV10 elastic constants in VASP, 6 runs (97 to 102 atoms): 602 to 938 s each on 16 vCPUs (AMD EPYC, Intel Xeon).", "HSE06 levels in VASP, 4 runs (97 to 102 atoms): 114 to 128 s each on 16 vCPUs (AMD EPYC, Intel Xeon).", "r²SCAN optical spectrum in VASP, 4 runs (97 to 102 atoms): 346 to 693 s each on 16 vCPUs (AMD EPYC, Intel Xeon).", "r²SCAN response to a field in VASP (again, by damped steps, as the Born charges had missed their sum rule), 3 runs (97 to 102 atoms): 1,626 to 2,547 s each on 16 vCPUs (AMD EPYC)."]}